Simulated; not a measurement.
{"material": "AlN with Gd on 41.7% of the cation sites, stress-free", "series": ["AlN with 20 X on cation sites, in a cell of 48 formula units, stress-free: the element X changes", "AlN with n Gd on cation sites, in a cell of 48 formula units, stress-free: the number n changes"], "method": "Plane-wave PAW DFT in our DFT code, with static nuclei, in a neutral periodic cell of 48 formula units, Al28Gd20N48. Structures were searched with the learned potential PET-MAD, which also proposed the steps, and relaxed on r²SCAN+rVV10's forces at the k-point (¼, ¼, ¼). Values in r²SCAN, PBEsol and LDA are each relaxed again in that functional, on its own lattice, and HSE06's are single points on the r²SCAN+rVV10 structures. Energies, gaps and charges are taken on four k-points that include Γ, after a search for lower electronic states, which also tries spin in the main method, and in the others if the gap is narrow. A gap is between the last filled and the first empty level there, a defect's included. The smooth cutoff is centred at 570 eV, or 510 eV in HSE06. The cell's size and c/a are free, and it keeps its hexagonal shape. The cations are in one fixed quasi-random arrangement. The 4f shell of Gd is held in the core. Coordinations are Hoppe's effective ones, with their weighted bond lengths. The dopants' and vacancies' sites aren't searched again in the reversed state, so it can differ in energy. Uniform reversal is a climbing elastic band on which the columns of atoms along c are held in step. The atoms are otherwise free. A barrier is its top over the starting state. That top wasn't tested for a second unstable direction, so a lower way may lie beside it. The polarisation is half the charge that a reversal moves along c, by Berry phases. Those phases, and the images' and the reversed state's energies, are at (¼, ¼, ¼). The steepest slope is the field along c at which the band's own path would run downhill throughout. Nothing is relaxed in a field, so it only estimates the intrinsic coercive field. Real films switch by nuclei and moving walls, at lower fields. The free path holds no atoms, and its barrier depends on the cell's size. It was searched with PET-MAD, on which its way between the saddles rests. The other methods have only the saddle that is highest in the main one.", "known_errors": ["The checks against measurements give mean differences, for r²SCAN+rVV10 unless another method is named. Our marks were set beforehand. A value's is in brackets, and changes between compositions or stresses have to be within 50% of their size, with 80% going the right way.", "The polarisation, against the remanent one of AlScN, AlBN, AlYN, AlGdN, GaScN and ZnMgO films: 7% off on 15 values (mark 10%); the changes are 37% off; 6 of 6 go the right way. This met our marks.", "The steepest slope of a uniform reversal's energy against its polarisation, in stress-free cells, against alloy films' coercive fields: 4.0 times as large on 9 values (mark 50%). This missed our marks. In clamped AlScN it's 6 times. Films switch by nuclei and moving walls.", "That slope's relative changes, against those of coercive fields: the changes are 39% off; 12 of 14 go the right way. This met our marks.", "Barriers have no measured values. Other dopants weren't checked, nor the effects of vacancies.", "VASP's r²SCAN+rVV10 differs by 1% on 6 barriers (of 228 meV per formula unit on average).", "In undoped crystals, on 24 barriers (of 409 meV per formula unit on average), the differences from the RPA are 3% for r²SCAN+rVV10, 4% for r²SCAN, 8% for PBEsol, 4% for LDA and 2% for HSE06.", "The free path is searched twice, the second time harder, and the lower sound one is kept. ", "Our DFT code warns that the Berry phases' mesh is coarse, but 2×2×4 k-points changed 7 polarisations by 0.2% at most.", "Another quasi-random arrangement of the dopants changed 12 uniform barriers by 4% on average, and 19 meV per formula unit at most."], "doubts": ["Some of these results are doubtful; see the notes after them."], "starting_state": {"r²SCAN+rVV10": {"a_A": 3.418, "c_A": 5.295, "c_over_a": 1.549, "mean_u": 0.3914, "least_and_most_buckling_of_a_column_A": [0.25, 0.83], "volume_per_cation_site_A3": 26.78, "by_element": {"Al": {"coordination": 3.9, "bond_A": 1.93, "bader_charge_e": 2.47}, "Gd": {"coordination": 4.0, "bond_A": 2.263, "bader_charge_e": 1.85}, "N": {"coordination": 3.2, "bond_A": 1.994, "bader_charge_e": -2.21}}}, "gap_eV": {"r²SCAN+rVV10": 2.66, "HSE06": 3.33}}, "uniform_reversal": {"by the layered hexagonal structure": {"motion": "Each buckled layer flattens, and buckles the other way.", "barrier_meV_per_formula_unit": {"r²SCAN+rVV10": 199.5, "r²SCAN": 202.6, "PBEsol": 167.0, "LDA": 170.9, "HSE06": 191.9}, "polarisation_uC_per_cm2": {"r²SCAN+rVV10": 102.2, "r²SCAN": 102.1, "PBEsol": 101.2, "LDA": 102.6}, "steepest_slope_as_a_field_there_and_back_MV_per_cm": {"r²SCAN+rVV10": [20.0, 22.6], "r²SCAN": [20.6, 23.2], "PBEsol": [16.6, 19.5], "LDA": [16.7, 19.9]}, "reversed_state's_energy_meV_per_formula_unit": {"r²SCAN+rVV10": -8.6, "r²SCAN": -7.6, "PBEsol": -8.4, "LDA": -9.4}, "r²SCAN+rVV10": {"anions'_mean_travel_against_the_cations_A": 1.144, "effective_charge_of_an_anion_over_that_travel_e": -2.99, "images": {"charge_switched_uC_per_cm2": [0.0, 2.9, 10.9, 23.8, 44.0, 71.1, 101.1, 132.5, 160.8, 181.6, 194.4, 202.0, 204.5], "energy_meV_per_formula_unit": [0.0, 2.9, 23.3, 66.4, 123.6, 177.2, 198.9, 176.4, 123.3, 67.2, 21.1, -6.2, -8.6], "largest_force_left_eV_per_A": 0.06}}, "top": {"r²SCAN+rVV10": {"a_A": 3.603, "c_A": 4.732, "c_over_a": 1.313, "mean_u": 0.4985, "least_and_most_buckling_of_a_column_A": [-0.01, 0.03], "volume_per_cation_site_A3": 26.6, "by_element": {"Al": {"coordination": 3.8, "bond_A": 1.951, "bader_charge_e": 2.47}, "Gd": {"coordination": 4.5, "bond_A": 2.297, "bader_charge_e": 1.87}, "N": {"coordination": 3.3, "bond_A": 2.021, "bader_charge_e": -2.22}}}, "gap_eV": {"r²SCAN+rVV10": 1.39, "HSE06": 2.03}}}}, "lowest_free_path_found": {"search": "PET-MAD relaxed 10 paths, towards 1 reversed state. The one that was kept, by its r²SCAN+rVV10 top, began as the route by the layered hexagonal structure, taken by single columns. It has 18 high summits in PET-MAD, of which r²SCAN+rVV10 refined 5.", "barrier_meV_per_formula_unit": {"r²SCAN+rVV10": 32.6, "r²SCAN": 28.3, "PBEsol": 33.3, "LDA": 35.5, "HSE06": 22.6}, "PET-MAD": {"deepest_well_on_the_way_under_both_polar_states_meV_per_formula_unit": 3}, "r²SCAN+rVV10": {"barrier_eV_per_cell": 1.56, "barrier_over_the_lowest_uniform_one": 0.16, "columns_at_the_top": {"under a fifth of the way": 9, "on their way": 1, "over four fifths of the way": 14}}, "top": {"r²SCAN+rVV10": {"a_A": 3.447, "c_A": 5.293, "c_over_a": 1.536, "mean_u": 0.5097, "least_and_most_buckling_of_a_column_A": [-0.79, 0.83], "volume_per_cation_site_A3": 27.24, "by_element": {"Al": {"coordination": 3.8, "bond_A": 1.92, "bader_charge_e": 2.47}, "Gd": {"coordination": 4.1, "bond_A": 2.285, "bader_charge_e": 1.88}, "N": {"coordination": 3.1, "bond_A": 1.979, "bader_charge_e": -2.23}}}, "gap_eV": {"r²SCAN+rVV10": 2.23, "HSE06": 2.91}}}, "changes": {"from": "AlN, stress-free", "the barrier to uniform reversal by the layered hexagonal structure, in meV per formula unit": {"r²SCAN+rVV10": -26.7, "r²SCAN": -32.2, "PBEsol": -27.5, "LDA": -23.2, "HSE06": -31.7, "methods_agree_on_the_sign": "yes"}, "the barrier on the lowest free path found, in meV per formula unit": {"r²SCAN+rVV10": -62.4, "r²SCAN": -63.1, "PBEsol": -59.2, "LDA": -60.5, "HSE06": -69.4, "methods_agree_on_the_sign": "yes"}, "the polarisation that reverses by the layered hexagonal structure, in μC/cm²": {"r²SCAN+rVV10": -32.8, "r²SCAN": -32.6, "PBEsol": -32.6, "LDA": -33.4, "methods_agree_on_the_sign": "yes"}}, "r²SCAN+rVV10_structure_at_the_top_by_the_layered_hexagonal_structure": {"cell_A": [[10.809, 0.0, 0.0], [0.0, 12.481, 0.0], [0.0, 0.0, 9.463]], "fractional_positions": {"Al": "0.9987 0.0171 0.9679; 0.1600 0.2408 0.9544; 0.9946 0.0059 0.4741; 0.1579 0.2504 0.4907; 0.9971 0.1671 0.7071; 0.1489 0.4039 0.7165; 0.9865 0.6697 0.2256; 0.1043 0.9120 0.2286; 0.9888 0.4953 0.4947; 0.9814 0.6719 0.7173; 0.1551 0.9282 0.7191; 0.3547 0.1853 0.2317; 0.5049 0.4165 0.2316; 0.5173 0.2543 0.4770; 0.4988 0.7450 0.9504; 0.5258 0.9229 0.2280; 0.4785 0.9015 0.7262; 0.8404 0.2504 0.9483; 0.6804 0.9999 0.5123; 0.8393 0.2505 0.4939; 0.6903 0.1672 0.7113; 0.8362 0.4122 0.7116; 0.6693 0.4988 0.9513; 0.8312 0.9005 0.2656; 0.6812 0.4985 0.4940; 0.8308 0.7378 0.4947; 0.6718 0.6631 0.7219; 0.8529 0.9192 0.6910", "Gd": "0.0080 0.1574 0.2291; 0.1569 0.4034 0.2268; 0.9900 0.4926 0.9539; 0.1465 0.7734 0.9693; 0.1371 0.7606 0.4715; 0.3383 0.0009 0.9976; 0.5186 0.2494 0.9809; 0.3406 0.0113 0.4495; 0.3363 0.1662 0.7176; 0.5151 0.4140 0.7167; 0.3328 0.4898 0.9723; 0.3240 0.6756 0.2187; 0.3293 0.4832 0.4727; 0.5123 0.7556 0.4846; 0.3141 0.6672 0.7219; 0.6885 0.9939 0.9454; 0.6729 0.1496 0.2411; 0.8239 0.4186 0.2312; 0.8247 0.7584 0.9591; 0.6613 0.6678 0.2180", "N": "0.9619 0.9883 0.2463; 0.1945 0.2301 0.2395; 0.9953 0.1664 0.4866; 0.1346 0.4033 0.4790; 0.0094 0.0061 0.6962; 0.1464 0.2503 0.7050; 0.9997 0.1694 0.9491; 0.1566 0.3877 0.9615; 0.9958 0.5255 0.2362; 0.1256 0.7583 0.2203; 0.9740 0.6493 0.5143; 0.1489 0.9408 0.4189; 0.9957 0.4862 0.7131; 0.1327 0.7794 0.7189; 0.9911 0.6664 0.9304; 0.1427 0.9509 0.0259; 0.4167 0.0374 0.2230; 0.5012 0.2660 0.2379; 0.3438 0.1965 0.4769; 0.5307 0.4110 0.4754; 0.3170 0.9766 0.7234; 0.5334 0.2363 0.7145; 0.3195 0.1801 0.9727; 0.5215 0.4247 0.9708; 0.3466 0.4877 0.2243; 0.4913 0.7800 0.2101; 0.3209 0.6692 0.4715; 0.5242 0.9331 0.5273; 0.3063 0.4810 0.7204; 0.5089 0.7381 0.7209; 0.3364 0.6797 0.9684; 0.5082 0.8951 0.9235; 0.6823 0.9653 0.2464; 0.8389 0.2477 0.2293; 0.6797 0.1657 0.4869; 0.8322 0.4121 0.4899; 0.7179 0.0160 0.7085; 0.8419 0.2527 0.7096; 0.7008 0.1687 0.9601; 0.8103 0.4028 0.9520; 0.6449 0.4962 0.2255; 0.8468 0.7518 0.2444; 0.6843 0.6525 0.4846; 0.8420 0.9057 0.4912; 0.6947 0.5095 0.7185; 0.8226 0.7550 0.7107; 0.6453 0.6532 0.9537; 0.8729 0.9250 0.9652"}}, "notes_on_the_results": {"doubts": ["On the free path HSE06 has only a point at the r²SCAN+rVV10 top, and is much lower there. Its own top may lie elsewhere on that path and be higher."]}, "run_times": ["one route's r²SCAN+rVV10 relaxations and elastic bands in our DFT code, with starts and steps from PET-MAD (96 atoms): 1,420 s on 4 vCPUs (AMD EPYC).", "a search for paths with PET-MAD, and its r²SCAN+rVV10 saddles in our DFT code (96 atoms): 2,978 s on 8 vCPUs (AMD EPYC).", "a search for paths with PET-MAD, and its r²SCAN+rVV10 saddles in our DFT code (96 atoms): 4,539 s on 16 vCPUs (AMD EPYC).", "r²SCAN+rVV10 single points in our DFT code, with a search for lower electronic states and Bader charges (96 atoms): 545 s on 16 vCPUs (AMD EPYC).", "the phases, bands and saddle relaxed again in r²SCAN, in our DFT code, with steps from PET-MAD (96 atoms): 736 s on 8 vCPUs (AMD EPYC).", "r²SCAN single points in our DFT code, with a search for lower electronic states (96 atoms): 157 s on 16 vCPUs (AMD EPYC).", "the phases, bands and saddle relaxed again in PBEsol, in our DFT code, with steps from PET-MAD (96 atoms): 571 s on 8 vCPUs (AMD EPYC).", "PBEsol single points in our DFT code, with a search for lower electronic states (96 atoms): 134 s on 16 vCPUs (AMD EPYC).", "the phases, bands and saddle relaxed again in LDA, in our DFT code, with steps from PET-MAD (96 atoms): 661 s on 8 vCPUs (AMD EPYC).", "LDA single points in our DFT code, with a search for lower electronic states (96 atoms): 93 s on 16 vCPUs (AMD EPYC).", "HSE06 single points in our DFT code, with a search for lower electronic states (96 atoms): 62 s on one H200.", "r²SCAN+rVV10 single points in our DFT code, with a search for lower electronic states and Berry phases (96 atoms): 300 s on 8 vCPUs (AMD EPYC).", "r²SCAN single points in our DFT code, with a search for lower electronic states and Berry phases (96 atoms): 231 s on 16 vCPUs (AMD EPYC).", "PBEsol single points in our DFT code, with a search for lower electronic states and Berry phases (96 atoms): 287 s on 16 vCPUs (AMD EPYC).", "LDA single points in our DFT code, with a search for lower electronic states and Berry phases (96 atoms): 171 s on 16 vCPUs (AMD EPYC)."]}